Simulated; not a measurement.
{"formula": "K2Sn2S5", "space_group": "C2/c", "property": "relaxed structure and ground state", "method": {"name": "rev-vdW-DF2", "program": "VASP 6.6.1", "in_general": "The crystal is relaxed with density functional theory in VASP, a plane-wave PAW code, using rev-vdW-DF2, a nonlocal van der Waals functional, with spin. DFT starts from a learned potential's guess (PET-MAD or PET-OMat) where that lies near the starting structure, and from the starting structure too where the guess goes far. A few collinear magnetic orders are tried wherever a moment survives, and the relaxation keeps the starting symmetry unless such an order lowers it. All this is at 0 K, for perfectly ordered crystals, without zero-point energy, spin–orbit coupling or a Hubbard U. VASP gives the energies, forces and stresses, and our own optimiser moves the atoms and the cell, with the stress corrected for the finite cutoff."}, "values": {"volume_Å3_per_atom": 26.43, "density_g_per_cm3": 3.32, "formation_energy_eV_per_atom": -0.827, "band_gap_eV": 1.37, "least_direct_gap_eV": 1.61, "magnetic_order": "none"}, "structure": {"cell": {"a": 11.103, "b": 7.728, "c": 11.655, "beta": 107.96}, "sites": [["K", "8f", 0.2227, 0.1646, 0.3177], ["Sn", "8f", 0.0932, 0.3412, 0.9413], ["S", "4e", 0, 0.8278, 0.25], ["S", "8f", 0.0209, 0.3677, 0.1208], ["S", "8f", 0.1968, 0.0457, 0.0403]], "relaxed_in": "rev-vdW-DF2", "starting_structure": "a calculated one from the Materials Project", "before_relaxation": {"space_group": "C2/c", "cell": {"a": 11.124, "b": 7.84, "c": 11.684, "beta": 108.38}, "sites": [["K", "8f", 0.2193, 0.165, 0.3168], ["Sn", "8f", 0.0939, 0.3439, 0.9422], ["S", "4e", 0, 0.8164, 0.25], ["S", "8f", 0.0191, 0.3687, 0.1175], ["S", "8f", 0.1964, 0.0512, 0.0379]]}}, "notes_on_the_results": {"notes": ["Relaxed K₂Sn₂S₅: space group C2/c, 18 atoms in the primitive cell, 26.43 Å³ per atom, 3.32 g/cm³", "Neighbours: K has 8 S at 3.09 to 3.63 Å [1 more S at 4.04 Å]. Sn has 5 S at 2.44 to 2.66 Å [SnS₅ trigonal bipyramid]. S1 has 2 Sn at 2.52 Å (117° apart) and 4 K (2 at 3.51 and 2 at 3.63 Å). S2 has 2 Sn at 2.47 and 2.57 Å (95° apart) and 3 K (1 at 3.09, 1 at 3.39 and 1 at 3.55 Å). S3 has 2 Sn at 2.44 and 2.66 Å (90° apart) and 3 K (1 at 3.15, 1 at 3.29 and 1 at 3.36 Å). The shortest Sn–Sn distance is 3.61 Å and K–Sn 3.84 Å.", "Formation energy: −0.827 eV per atom, from bcc K (space group Im-3m), grey Sn (space group Fd-3m) and orthorhombic S₈ (space group Fddd).", "Magnetism: no moments survive from a start with parallel spins.", "Band gap (rev-vdW-DF2): 1.37 eV, indirect, from the zone-boundary point k = (1, 0, 0) to Γ. The least direct gap is 1.61 eV, at Γ. Here k is in the reciprocal axes of the conventional cell."]}, "run_times": {"this_calculation": ["VASP, rev-vdW-DF2 single point, 2 runs (18 atoms): 1.8 min (15 k-points, spin-polarised, light settings) and 1.9 min (48 k-points) on 32 vCPUs (AMD EPYC).", "The learned potential PET-OMat, finite-difference Hessian to precondition DFT's relaxation (18 atoms): 6 s on 4 vCPUs (AMD EPYC).", "VASP, rev-vdW-DF2 relaxation (18 atoms, 15 k-points, 4 steps): 6.0 min on 32 vCPUs (Intel Xeon).", "VASP, rev-vdW-DF2 single point with band energies (18 atoms, 24 k-points, bands at 72 k-points): 5.5 min on 32 vCPUs (AMD EPYC).", "Together these used 8.1 vCPU-hours."]}}